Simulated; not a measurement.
{"formula": "Ca2AgIn5", "space_group": "Cmcm", "property": "electric field gradients and quadrupole couplings", "method": {"name": "r²SCAN", "program": "dft", "known_error": "In our tests on 74 crystals, 83 quadrupole couplings of various elements lay typically 10% from the measured ones, and within 25% four times in five, though small ones can be far off."}, "notes": ["The gradients are for atoms at rest. Vzz is the tensor's principal value of largest size. A coupling is the size of eQVzz/h, for the isotope's tabulated quadrupole moment Q (Stone, IAEA, INDC(NDS)-0833, 2021). A site's number counts its element's sites in the structure's order.", "Spin–orbit coupling is left out, which can move the gradients at and beside In. In our tests it moved some heavy elements' by next to nothing, and Bi's in Bi₂Se₃ by over half."], "caution": "Some of these results are doubtful; see the notes after them.", "structure": {"cell": {"a": 4.579, "b": 18.208, "c": 10.193}, "sites": [["Ca", "4a", 0, 0, 0], ["Ca", "4c", 0, 0.1886, 0.25], ["Ag", "4c", 0, 0.547, 0.25], ["In", "4c", 0, 0.3995, 0.25], ["In", "8f", 0, 0.1987, 0.6031], ["In", "8f", 0, 0.3625, 0.5375]], "relaxed_in": "r²SCAN", "starting_structure": "a guess, made by putting other elements into a known structure and scaling its cell"}, "values": {"sites": {"Ca1": {"Vzz_1e21_V_per_m2": 1.43, "asymmetry": 0.28, "isotope": "43Ca", "quadrupole_coupling_size_MHz": 1.41, "highest_NQR_line_MHz": 0.301}, "Ca2": {"Vzz_1e21_V_per_m2": -0.83, "asymmetry": 0.89, "isotope": "43Ca", "quadrupole_coupling_size_MHz": 0.822, "highest_NQR_line_MHz": 0.161}, "Ag": {"Vzz_1e21_V_per_m2": 8.67, "asymmetry": 0.06}, "In1": {"Vzz_1e21_V_per_m2": 7.96, "asymmetry": 0.75, "Vzz_axis": "along a", "isotope": "115In", "quadrupole_coupling_size_MHz": 149, "highest_NQR_line_MHz": 23.6}, "In2": {"Vzz_1e21_V_per_m2": -7.37, "asymmetry": 0.72, "Vzz_axis": "at 52° to its shortest bond (to In)", "isotope": "115In", "quadrupole_coupling_size_MHz": 138, "highest_NQR_line_MHz": 21.9}, "In3": {"Vzz_1e21_V_per_m2": 5.4, "asymmetry": 0.4, "Vzz_axis": "at 73° to its shortest bond (to Ag)", "isotope": "115In", "quadrupole_coupling_size_MHz": 101, "highest_NQR_line_MHz": 16.6}}}, "ground_state": {"method": "r²SCAN", "program": "dft", "energy_above_hull_meV_per_atom": 94, "magnetic_order": "none"}, "notes_on_the_results": {"notes": ["By Löwdin's projections, In1's p orbital along the axis of Vzz holds 0.65 electrons, and the two across it 0.75 each on average; In2's p orbital along the axis of Vzz holds 0.79 electrons, and the two across it 0.65 each on average; In3's p orbital along the axis of Vzz holds 0.74 electrons, and the two across it 0.84 each on average. These counts move charge from anions to cations, so they compare only between sites with like neighbours, and to about 0.03 electron. In our tests an imbalance of under 0.2 electron followed the gradient poorly.", "At Ca1, Ca2 and Ag, a coarser mesh of k-points may change the gradient by up to a quarter, or by 0.04 × 10²¹ V/m² where it is small.", "Where the asymmetry is near 1, Vzz's sign and axis say little."]}, "run_times": {"this_property": ["r²SCAN single point with electric field gradients, 2 runs (16 atoms): 21 s (270 k-points) and 25 s (540 k-points) on 16 vCPUs (AMD EPYC).", "r²SCAN single point (16 atoms, 270 k-points): 28 s on 16 vCPUs (AMD EPYC).", "Together these used 20 vCPU-minutes."]}}